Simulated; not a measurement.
{"formula": "In2O3", "space_group": "Ia-3", "property": "relaxed structure and ground state", "method": {"name": "PBE", "program": "VASP 6.6.1", "in_general": "The crystal is relaxed with density functional theory in VASP, a plane-wave PAW code, using PBE, a GGA functional, with spin. DFT starts from a learned potential's guess (PET-MAD or PET-OMat) where that lies near the starting structure, and from the starting structure too where the guess goes far. A few collinear magnetic orders are tried wherever a moment survives, and the relaxation keeps the starting symmetry unless such an order lowers it. All this is at 0 K, for perfectly ordered crystals, without zero-point energy, spin–orbit coupling, a Hubbard U or long-range dispersion forces. VASP gives the energies, forces and stresses, and our own optimiser moves the atoms and the cell, with the stress corrected for the finite cutoff."}, "values": {"volume_Å3_per_atom": 13.6, "density_g_per_cm3": 6.78, "formation_energy_eV_per_atom": -1.561, "band_gap_eV": 0.94, "least_direct_gap_eV": 0.94, "magnetic_order": "none"}, "structure": {"cell": {"a": 10.286}, "sites": [["In", "8a", 0, 0, 0], ["In", "24d", 0.2839, 0, 0.25], ["O", "48e", 0.0954, 0.1397, 0.6325]], "relaxed_in": "PBE", "starting_structure": "a measured one from the Crystallography Open Database", "before_relaxation": {"space_group": "Ia-3", "cell": {"a": 10.117}, "sites": [["In", "8a", 0, 0, 0], ["In", "24d", 0.2837, 0, 0.25], ["O", "48e", 0.0942, 0.1412, 0.6296]]}}, "measured": ["Measured at an unlisted temperature: a = 10.117 Å (Marezio, Acta Crystallographica, 1966; COD 2310009). The relaxed volume is 5.1% larger. In the measured cell, the relaxed fractional coordinates put every atom within 0.04 Å of its measured place."], "notes_on_the_results": {"notes": ["Relaxed In₂O₃: space group Ia-3, 40 atoms in the primitive cell, 13.60 Å³ per atom, 6.78 g/cm³", "Neighbours: In1 has 6 O at 2.21 Å [InO₆ octahedron, angles 81 to 99°]. In2 has 6 O (2 at 2.16, 2 at 2.24 and 2 at 2.25 Å). O has 4 In at 2.16 to 2.25 Å. The shortest In–In distance is 3.40 Å.", "Formation energy: −1.561 eV per atom, from tetragonal In (space group I4/mmm) and O₂ molecules.", "Magnetism: no moments survive from a start with parallel spins.", "Band gap (PBE): 0.94 eV, direct, at Γ."]}, "run_times": {"this_calculation": ["The learned potential PET-MAD, first guess at the structure, which DFT may not use (40 atoms): 16 s on 4 vCPUs (Intel Xeon).", "VASP, PBE single point, 2 runs (40 atoms): 2.8 min (3×3×3 k-mesh, spin-polarised, light settings) and 3.8 min (32 k-points) on 32 vCPUs (Intel Xeon).", "The learned potential PET-OMat, finite-difference Hessian to precondition DFT's relaxation, 2 runs (40 atoms): 13 to 17 s each on 4 vCPUs (Intel Xeon).", "VASP, PBE relaxation, 2 runs (40 atoms, 3×3×3 k-mesh): 3.3 min (2 steps) and 4.8 min (4 steps) on 32 vCPUs (Intel Xeon).", "VASP, PBE single point with band energies (40 atoms, 32 k-points, bands at 23 k-points): 9.7 min on 32 vCPUs (Intel Xeon).", "Together these used 13 vCPU-hours."]}}